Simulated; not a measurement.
{"formula": "Na2LuWO4(PO4)", "space_group": "Ibca", "property": "orbital make-up of the electronic states", "method": {"name": "r²SCAN, with Löwdin's projections of the states", "program": "our DFT code", "known_error": "In our tests on 61 crystals, our DFT code and VASP agreed within 0.05 eV on a centre and 1 point on a share nine times in ten, but another choice of orbitals often changes a share by 10 to 60% of itself, and typically moves a centre by 0.1 eV, or by 0.3 for an early metal's d and 0.7 for a metal's p."}, "notes": ["Our DFT code projects the states on free atoms' orbitals, made orthogonal by Löwdin's method, and our own script averages over energy, so counts and shares are approximate.", "A shell's centre is the mean energy of the middle 80% of its filled states, over all its element's atoms, and its marks are the means around their 10% and 90% points. Its count includes its share of the bonds, so a formally empty shell has one too.", "What a shell has below the lowest energy that is counted, as in the 2s bands of N, O and F, is left out, so its count can be short.", "Energies are from the valence-band top, and states are counted down to −12 eV. A shell may have gaps between its marks, so its centre is a mean and needn't be a level. Weight in a distant band can pull a mark far out, and the centre too.", "The shares of the highest filled and the lowest empty state are means over any states that are degenerate with them. Those within 0.3 eV can differ, since a flatter band nearby can outweigh that state.", "The rest of the states lies in shells that aren't named, such as most elements' outer s, or in no orbital, as between the atoms. Most metals' empty p shells aren't projected on, so their neighbours' counts and shares take in part of that weight.", "The d shell of Lu is wide enough to take in part of the neighbours' states, so its weight in the filled states can be too high.", "r²SCAN puts Lu's filled 4f levels too high, so their centre is too shallow, and their share of the highest filled states can be too high.", "These states are calculated without spin–orbit coupling, which would split Lu 4f and W 5d.", "The remaining notes are on the crystal's structure and ground state.", "In a wide-gap oxide of Ti, V, Nb, Ta, Mo or W, the gap in r²SCAN is typically 0 to 15% below the measured edge of absorption, by our tests."], "structure": {"cell": {"a": 6.776, "b": 11.983, "c": 17.966}, "sites": [["Na", "16f", 0.0055, 0.0573, 0.1542], ["Lu", "8d", 0.25, 0.3211, 0], ["W", "8e", 0, 0.25, 0.324], ["P", "8d", 0.25, 0.0679, 0], ["O", "16f", 0.041, 0.1292, 0.7697], ["O", "16f", 0.0728, 0.1484, 0.0065], ["O", "16f", 0.2146, 0.2268, 0.3804], ["O", "16f", 0.2409, 0.0086, 0.5683]], "relaxed_in": "r²SCAN", "starting_structure": "a calculated one from the Materials Project"}, "values": {"filled_shells": {"Lu 5d": {"electrons_per_atom": 1.2, "centre_eV": -3.05, "lower_mark_eV": -5.6, "upper_mark_eV": -0.8}, "Lu 4f": {"electrons_per_atom": 14.0, "centre_eV": -1.29, "lower_mark_eV": -1.7, "upper_mark_eV": -0.9}, "W 5d": {"electrons_per_atom": 3.2, "centre_eV": -3.27, "lower_mark_eV": -3.8, "upper_mark_eV": -2.5}, "P 3p": {"electrons_per_atom": 1.0, "centre_eV": -4.75, "lower_mark_eV": -5.4, "upper_mark_eV": -2.9}, "O 2p": {"electrons_per_atom": 4.9, "centre_eV": -2.0, "lower_mark_eV": -4.7, "upper_mark_eV": -0.3}}, "shares_within_0.3_eV_of_the_valence_band_top_percent": {"O 2p": 92, "Lu 4f": 6, "Lu 5d": 1, "the rest": 1}, "shares_within_0.3_eV_of_the_conduction_band_bottom_percent": {"W 5d": 57, "O 2p": 30, "Lu 5d": 2, "the rest": 11}, "shares_of_the_highest_filled_state_percent": {"O 2p": 92, "Lu 4f": 6, "Lu 5d": 1, "the rest": 1}, "shares_of_the_lowest_empty_state_percent": {"W 5d": 55, "O 2p": 26, "Lu 5d": 2, "the rest": 17}}, "ground_state": {"method": "r²SCAN", "program": "our DFT code", "energy_above_hull_meV_per_atom": 21, "magnetic_order": "none"}, "run_times": {"this_property": ["Our DFT code, r²SCAN single point with density of states (52 atoms, 5×5×5 k-mesh, 10×10×10 k-mesh for the density of states): 19 min on 16 vCPUs (Intel Xeon)."]}}